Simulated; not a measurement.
{"material": "amorphous Zr₀.₈Tm₀.₂O₁.₉ on GaN", "family": "amorphous insulators on GaN and silicon carbide", "design": {"channel": "GaN", "host": "Zr", "guest": "Tm", "share": 0.2, "nitrogen": 0}, "what": "one cell of amorphous Zr₀.₈Tm₀.₂O₁.₉", "formula": "Tm6Zr24O57", "method": "Quenched from the melt with the learned potential PET-MAD, which also gave the vibrations, and relaxed with its cell in r²SCAN (our DFT code). The gap with vibrations is from one snapshot, so its difference from the gap at rest is noisy. A gap is at Γ. It passes over one filled level for every 20 anions, and up to as many empty ones that are spread over fewer than ten atoms. The optical permittivity is from r²SCAN in VASP.", "check_against_measurements": {"summary": "Barriers for holes were compared with 18 photoemission values from three groups, mostly of simple oxides on GaN. A change of insulator within one group's values was 0.63 eV off, against 1.03 eV for predicting no change, but among the metal oxides alone it was hardly better than predicting no change. Barriers for electrons failed the same check (1.6 eV off, no better than no change), and oxynitrides, the interface's own dipole and the other properties are unchecked.", "properties": {"barrier for holes": {"bar": "missed, with an error in a change of 0.63 eV, where 0.5 was allowed and predicting no change gives 1.03", "least_change_taken_as_resolved": "0.65 eV"}}, "failed": {"barrier for electrons": "an error in a change of 1.63 eV, against a bar of 0.50 and 1.60 for predicting no change"}}, "known_limit": "Against 12 measured cases on GaN and SiC, ten of this method's conduction edges were within about 0.8 eV, as often high as low. MgO's was about 3 eV too low, and that of an oxide of Al and Ti 1.5 eV too high. So a change in the barrier for electrons between insulators was no better than predicting none. Where our DFT code holds a lanthanide's 4f shell in the core, it uses pslibrary's PAW files with an added f projector. That projector was set by agreement with VASP, so a repeat in VASP isn't wholly independent.", "caveats": ["The learned potential treated Tm as Lu. DFT has Tm with its 4f shell in the core, so the edges leave out any 4f levels.", "By our own rule, a cell is partly crystallised if its cations' strongest Bragg peak is over half a perfect crystal's. Glassy ones have 0.15 to 0.4 of it, and some lie between.", "The hybrid's gaps of these glasses can miss those of real films by about 2 eV either way. Silica's is 9.9 eV against a measured 8.9 (Afanas'ev and Stesmans, 2000), and MgO's barriers on GaN are 2.3 eV for holes and 0.1 for electrons, against a measured 1.2 and 2.8 (Supardan and colleagues, 2019)."], "quench_ps": 14.1, "partly_crystallised": true, "density_g_cm3": 5.949, "optical_permittivity_zz": 4.424, "gap_ev": {"r2scan": 4.196, "hse06": 5.28, "dielectric_dependent_pbe0": 5.819, "dielectric_dependent_pbe0_with_vibrations": 5.685}, "cations": {"Tm": {"anions_around": 6.667, "median_bond_angstrom": 2.247}, "Zr": {"anions_around": 6.333, "median_bond_angstrom": 2.122}}, "largest_force_left_ev_angstrom": 0.025, "structure_from_learned_potential": {"lattice_angstrom": [[10.457, 0.0, 0.0], [0.0, 10.457, 0.0], [0.0, 0.0, 10.457]], "sites_fractional": [["Zr", 0.497, 0.3982, 0.9123], ["O", 0.8803, 0.8689, 0.5466], ["Zr", 0.7274, 0.6194, 0.7829], ["Zr", 0.5968, 0.564, 0.4615], ["O", 0.7691, 0.0309, 0.0183], ["Tm", 0.5019, 0.8304, 0.2919], ["Zr", 0.3908, 0.0717, 0.8524], ["O", 0.8616, 0.7055, 0.1706], ["O", 0.8778, 0.7517, 0.797], ["Tm", 0.0854, 0.1396, 0.7709], ["Zr", 0.4865, 0.732, 0.949], ["O", 0.4599, 0.6088, 0.3336], ["Zr", 0.4389, 0.1822, 0.1607], ["O", 0.0965, 0.3312, 0.875], ["O", 0.9171, 0.4241, 0.5273], ["O", 0.7858, 0.9581, 0.3023], ["O", 0.1189, 0.7541, 0.8774], ["O", 0.2015, 0.0668, 0.4603], ["O", 0.9682, 0.6222, 0.3723], ["Zr", 0.885, 0.0582, 0.164], ["O", 0.361, 0.2847, 0.0012], ["Tm", 0.1981, 0.8796, 0.0353], ["O", 0.9921, 0.9244, 0.0512], ["O", 0.5176, 0.2358, 0.7873], ["O", 0.1858, 0.4306, 0.1146], ["Zr", 0.0452, 0.7692, 0.6943], ["Zr", 0.0164, 0.02, 0.4874], ["O", 0.5406, 0.4662, 0.1054], ["O", 0.503, 0.0364, 0.2593], ["O", 0.9912, 0.1839, 0.5986], ["O", 0.2335, 0.3765, 0.5233], ["Zr", 0.8812, 0.3826, 0.9564], ["O", 0.6275, 0.8025, 0.8271], ["O", 0.7258, 0.0611, 0.7095], ["Zr", 0.0913, 0.5206, 0.5035], ["Zr", 0.1629, 0.2491, 0.0409], ["O", 0.1325, 0.7234, 0.5243], ["Zr", 0.195, 0.774, 0.3356], ["O", 0.9811, 0.1517, 0.3403], ["O", 0.6814, 0.7106, 0.3381], ["O", 0.0901, 0.9562, 0.6741], ["O", 0.4706, 0.9653, 0.7065], ["O", 0.5785, 0.9279, 0.4866], ["O", 0.7663, 0.6006, 0.9768], ["O", 0.3711, 0.8816, 0.9226], ["Zr", 0.3758, 0.0095, 0.541], ["Tm", 0.1829, 0.5278, 0.8749], ["O", 0.3201, 0.8244, 0.1919], ["Zr", 0.6982, 0.5822, 0.1689], ["O", 0.7025, 0.4641, 0.3409], ["O", 0.0022, 0.545, 0.9849], ["O", 0.2518, 0.1382, 0.1844], ["O", 0.6889, 0.3236, 0.9559], ["O", 0.7504, 0.2415, 0.4879], ["O", 0.9739, 0.2262, 0.0776], ["O", 0.5487, 0.5708, 0.8395], ["Zr", 0.8414, 0.2939, 0.6438], ["O", 0.106, 0.7157, 0.1352], ["O", 0.2088, 0.5781, 0.3204], ["Tm", 0.1949, 0.2475, 0.3613], ["O", 0.8591, 0.4416, 0.1587], ["O", 0.5745, 0.7372, 0.1132], ["O", 0.4581, 0.1727, 0.4923], ["Zr", 0.9378, 0.7413, 0.9935], ["O", 0.5395, 0.4322, 0.5812], ["O", 0.2042, 0.0779, 0.933], ["O", 0.5208, 0.0963, 0.9956], ["O", 0.0352, 0.8905, 0.3325], ["Zr", 0.8564, 0.3281, 0.3358], ["Zr", 0.036, 0.5449, 0.1948], ["O", 0.8209, 0.4501, 0.77], ["O", 0.3439, 0.4254, 0.7823], ["Zr", 0.8581, 0.7853, 0.3662], ["Zr", 0.3931, 0.3184, 0.6281], ["Zr", 0.3627, 0.51, 0.1912], ["O", 0.3469, 0.8472, 0.4375], ["Tm", 0.648, 0.0988, 0.3894], ["O", 0.0494, 0.3894, 0.3278], ["O", 0.3493, 0.5928, 0.9988], ["O", 0.679, 0.6842, 0.5995], ["O", 0.748, 0.1999, 0.2346], ["Zr", 0.6941, 0.1379, 0.8893], ["O", 0.0849, 0.5665, 0.6956], ["O", 0.3818, 0.3346, 0.2733], ["O", 0.2894, 0.1474, 0.6959], ["Zr", 0.6613, 0.8921, 0.6571], ["O", 0.8784, 0.2164, 0.832]]}, "structure_after_r2scan": {"lattice_angstrom": [[10.464, 0.106, 0.105], [0.106, 10.343, -0.176], [0.105, -0.176, 10.618]], "sites_fractional": [["Zr", 0.4953, 0.4013, 0.9134], ["O", 0.8516, 0.8927, 0.533], ["Zr", 0.7337, 0.6236, 0.7834], ["Zr", 0.5916, 0.5668, 0.4612], ["O", 0.7708, 0.0354, 0.0115], ["Tm", 0.5035, 0.8329, 0.2927], ["Zr", 0.3908, 0.0715, 0.8499], ["O", 0.862, 0.7026, 0.1724], ["O", 0.889, 0.7497, 0.8004], ["Tm", 0.0831, 0.1379, 0.7734], ["Zr", 0.4951, 0.7339, 0.9484], ["O", 0.4622, 0.6065, 0.3265], ["Zr", 0.4365, 0.175, 0.1547], ["O", 0.0959, 0.3297, 0.8808], ["O", 0.9215, 0.4272, 0.5264], ["O", 0.7787, 0.956, 0.2872], ["O", 0.1309, 0.7514, 0.8855], ["O", 0.2009, 0.0554, 0.4579], ["O", 0.9637, 0.6222, 0.3738], ["Zr", 0.8776, 0.0624, 0.1587], ["O", 0.3604, 0.2829, 0.0008], ["Tm", 0.201, 0.8847, 0.0463], ["O", 0.993, 0.9248, 0.0567], ["O", 0.5159, 0.2335, 0.7887], ["O", 0.1852, 0.4378, 0.1074], ["Zr", 0.0609, 0.7617, 0.7098], ["Zr", 0.0106, 0.0192, 0.4908], ["O", 0.5434, 0.4618, 0.1071], ["O", 0.5026, 0.0415, 0.2624], ["O", 0.0022, 0.1901, 0.5992], ["O", 0.2328, 0.3728, 0.5196], ["Zr", 0.8825, 0.3832, 0.9563], ["O", 0.6314, 0.806, 0.8242], ["O", 0.7209, 0.0606, 0.7075], ["Zr", 0.0931, 0.521, 0.5006], ["Zr", 0.1618, 0.2508, 0.042], ["O", 0.1283, 0.7218, 0.5275], ["Zr", 0.1977, 0.7764, 0.3435], ["O", 0.979, 0.149, 0.3439], ["O", 0.6774, 0.7112, 0.3378], ["O", 0.0769, 0.9525, 0.6716], ["O", 0.4653, 0.9572, 0.7045], ["O", 0.5748, 0.9313, 0.4838], ["O", 0.7642, 0.6069, 0.9769], ["O", 0.3736, 0.8817, 0.9283], ["Zr", 0.3756, 0.0078, 0.5428], ["Tm", 0.1865, 0.5275, 0.8843], ["O", 0.3181, 0.8295, 0.2011], ["Zr", 0.6945, 0.58, 0.1698], ["O", 0.7025, 0.4646, 0.3437], ["O", 0.0001, 0.5466, 0.986], ["O", 0.2485, 0.1284, 0.1756], ["O", 0.6898, 0.3279, 0.9493], ["O", 0.7544, 0.2453, 0.4916], ["O", 0.9726, 0.2263, 0.0763], ["O", 0.5564, 0.568, 0.8362], ["Zr", 0.8481, 0.2984, 0.6432], ["O", 0.107, 0.716, 0.1359], ["O", 0.2085, 0.5794, 0.32], ["Tm", 0.192, 0.2363, 0.3614], ["O", 0.8578, 0.4428, 0.1578], ["O", 0.5744, 0.7388, 0.1133], ["O", 0.4567, 0.172, 0.4958], ["Zr", 0.9383, 0.7408, 0.9994], ["O", 0.5254, 0.4373, 0.5735], ["O", 0.2029, 0.0767, 0.9291], ["O", 0.5224, 0.0924, 0.9902], ["O", 0.0321, 0.885, 0.341], ["Zr", 0.8589, 0.3319, 0.338], ["Zr", 0.0331, 0.5494, 0.1964], ["O", 0.8311, 0.4529, 0.7719], ["O", 0.3445, 0.4258, 0.7855], ["Zr", 0.8526, 0.7887, 0.3625], ["Zr", 0.3876, 0.32, 0.6275], ["Zr", 0.3621, 0.5071, 0.1901], ["O", 0.3512, 0.8373, 0.4445], ["Tm", 0.6482, 0.1031, 0.3919], ["O", 0.0531, 0.3868, 0.3211], ["O", 0.3612, 0.5868, 0.9986], ["O", 0.6836, 0.6802, 0.6003], ["O", 0.7473, 0.205, 0.2398], ["Zr", 0.6939, 0.1395, 0.8838], ["O", 0.0987, 0.5624, 0.6973], ["O", 0.3738, 0.3298, 0.2675], ["O", 0.2876, 0.1448, 0.6955], ["Zr", 0.6607, 0.8912, 0.6489], ["O", 0.8804, 0.2147, 0.8269]]}, "run_times": ["r²SCAN and HSE06 on the channel's crystal in our DFT code (4 atoms): 11 s on 16 vCPUs (Intel Xeon).", "melt, quench and vibrations of the glass with PET-MAD, 6 runs (87 atoms): 1,314 to 1,833 s each on 4 vCPUs (AMD EPYC).", "r²SCAN relaxation of the glass in our DFT code, 6 runs (87 atoms): 133 to 498 s each on 16 vCPUs (AMD EPYC, Intel Xeon).", "levels of the glass in our DFT code, once with HSE06 and twice with dielectric-dependent PBE0, 6 runs (87 atoms): 138 to 390 s each on 16 vCPUs (AMD EPYC, Intel Xeon).", "melt and quench of the insulator on the channel with PET-MAD, 10 runs (293 atoms): 1,322 to 3,260 s each on 16 vCPUs (AMD EPYC).", "r²SCAN relaxation of the stack in our DFT code, 10 runs (383 atoms): 284 to 742 s each on 16 vCPUs (AMD EPYC, Intel Xeon)."]}